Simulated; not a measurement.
{"formula": "CsLaSiS4", "space_group": "P2_1/m", "property": "orbital make-up of the electronic states", "method": {"name": "r²SCAN+rVV10, with Löwdin's projections of the states", "program": "our DFT code", "known_error": "In our tests on 61 crystals, our DFT code and VASP agreed within 0.05 eV on a centre and 1 point on a share nine times in ten, but another choice of orbitals often changes a share by 10 to 60% of itself, and typically moves a centre by 0.1 eV, or by 0.3 for an early metal's d and 0.7 for a metal's p."}, "notes": ["Our DFT code projects the states on free atoms' orbitals, made orthogonal by Löwdin's method, and our own script averages over energy, so counts and shares are approximate.", "A shell's centre is the mean energy of the middle 80% of its filled states, over all its element's atoms, and its marks are the means around their 10% and 90% points. Its count includes its share of the bonds, so a formally empty shell has one too.", "Energies are from the valence-band top, and states are counted down to −12 eV, or −17 for Cs 5p, La 5d, Si 3p and S 3p. A shell may have gaps between its marks, so its centre is a mean and needn't be a level. Weight in a distant band can pull a mark far out, and the centre too.", "The shares of the highest filled and the lowest empty state are means over any states that are degenerate with them. Those within 0.3 eV can differ, since a flatter band nearby can outweigh that state.", "The rest of the states lies in shells that aren't named, such as most elements' outer s, or in no orbital, as between the atoms. Most metals' empty p shells aren't projected on, so their neighbours' counts and shares take in part of that weight.", "The empty d shell of Cs isn't projected on, so the other atoms' shares take in part of that weight.", "The d shell of La is wide enough to take in part of the neighbours' states, so its weight in the filled states can be too high.", "The f shell of La is empty in the free atom, so its count is mixed in from other states, and its weight in the filled states depends much on the projection.", "r²SCAN puts the empty f levels of La too low, so their share of the lowest empty states can be too high.", "These states are calculated without spin–orbit coupling, which would split Cs 5p.", "The remaining notes are on the crystal's structure and ground state.", "The gap in r²SCAN+rVV10 is typically 20 to 30% too narrow, by our tests."], "structure": {"cell": {"a": 6.483, "b": 6.702, "c": 9.454, "beta": 109.4}, "sites": [["Cs", "2e", 0.2159, 0.25, 0.4323], ["La", "2e", 0.2681, 0.25, 0.9552], ["Si", "2e", 0.6979, 0.25, 0.8219], ["S", "2e", 0.8885, 0.25, 0.0542], ["S", "2e", 0.8917, 0.25, 0.6831], ["S", "4f", 0.4854, -0.0006, 0.7856]], "relaxed_in": "r²SCAN+rVV10", "starting_structure": "a calculated one from the Alexandria database"}, "values": {"filled_shells": {"Cs 5p": {"electrons_per_atom": 6.0, "centre_eV": -7.28, "lower_mark_eV": -7.4, "upper_mark_eV": -6.9}, "La 5d": {"electrons_per_atom": 1.7, "centre_eV": null, "lower_mark_eV": null, "upper_mark_eV": -0.7}, "La 4f": {"electrons_per_atom": 0.2, "centre_eV": -1.14, "lower_mark_eV": -5.0, "upper_mark_eV": -0.3}, "Si 3p": {"electrons_per_atom": 2.2, "centre_eV": null, "lower_mark_eV": null, "upper_mark_eV": -2.9}, "S 3p": {"electrons_per_atom": 4.8, "centre_eV": -1.7, "lower_mark_eV": -4.4, "upper_mark_eV": -0.4}}, "shares_within_0.3_eV_of_the_valence_band_top_percent": {"S 3p": 93, "La 4f": 2, "La 5d": 2, "the rest": 3}, "shares_within_0.3_eV_of_the_conduction_band_bottom_percent": {"La 5d": 55, "La 4f": 21, "S 3p": 7, "Si 3p": 2, "the rest": 14}, "shares_of_the_highest_filled_state_percent": {"S 3p": 95, "La 5d": 2, "the rest": 3}, "shares_of_the_lowest_empty_state_percent": {"La 5d": 68, "S 3p": 9, "La 4f": 3, "Si 3p": 2, "the rest": 19}}, "ground_state": {"method": "r²SCAN+rVV10", "program": "our DFT code", "energy_above_hull_meV_per_atom": 0, "magnetic_order": "none"}, "notes_on_the_results": {"notes": ["Part of La 5d lies far down, among the s bands, which pull its lower mark down to −11.6 eV, and can pull its centre too, which comes out at −2.95 eV, so neither is given as a value.", "Part of Si 3p lies far down, among the s bands, which pull its lower mark down to −11.9 eV, and can pull its centre too, which comes out at −6.41 eV, so neither is given as a value.", "The highest energy at which Cs 5p holds most of the states is −7.08 eV, and the next band begins 0.85 eV above that."]}, "run_times": {"this_property": ["Our DFT code, r²SCAN+rVV10 single point with density of states (14 atoms, 48 k-points, 567-point k-mesh for the density of states): 26 s on 16 vCPUs (AMD EPYC)."]}}